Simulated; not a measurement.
{"formula": "Cs3Er3US8", "space_group": "R-3m", "property": "relaxed structure and formation energy", "method": {"name": "r²SCAN+rVV10", "program": "Our DFT code, and our DFT code for spin–orbit coupling", "known_error": "On compounds of Pa to Cm in our tests, with or without rVV10, it missed over 50 measured formation enthalpies by 0.07 to 0.08 eV per atom and 147 volumes by 2.2% on average. Its competing phases and elements may have used any of our builds. Put on one zero, their energies agreed within 0.13 meV per atom in nine of ten, but about one magnetic run in fifty ended in another state."}, "notes": ["A learned potential took the relaxation's first steps, and DFT finished it. No distortion of lower symmetry was looked for, except any that an order of spins or orbitals brings, so the crystal may be unstable against one.", "The values with spin–orbit coupling rest on a further run, with no atom moved and the spins started along c. All the others leave it out. With Pa to Cm we haven't tested the coupling's effect on the formation energy against measurement, and it can differ much between functionals and between programs.", "The hull is built from a list of measured and predicted phases of these elements, in the same method. Most of those were relaxed by a learned potential and then loosely by DFT, which in a few left the potential's cell as it was.", "A label such as S1 counts that element's sites, in the structure's order.", "Our list of phases has no other structure of this formula, so none was compared.", "Er is calculated as trivalent, with its 4f electrons held in the core, so their moment and levels are left out. Its PAW file is pslibrary's, regenerated with an added f projector that was set by agreement with VASP.", "A partly filled 5f shell has several states in r²SCAN, and a calculation can end in one that is up to 0.1 eV per atom above the lowest, with another gap and another ranking of the magnetic orders.", "The moments on uranium are the spins alone, without the orbital moment, which opposes the spin and is usually as large or larger. The real moments on uranium, and their order, may be quite different, or they may vanish.", "Uranium has no stable isotope, so this crystal is radioactive.", "Its gap is called direct or indirect in the zone of the magnetic cell, which is twice as large as the crystal's primitive cell and folds its bands. r²SCAN puts the filled 5f levels of uranium too high and the empty ones too low, so the real gap may be much wider than r²SCAN's.", "r²SCAN+rVV10 can choose the wrong magnetic order, or give one to a crystal that really has none."], "values": {"formation_energy_eV_per_atom": -2.098, "energy_above_hull_meV_per_atom": 0, "band_gap_eV": 0.81, "gap_is_direct": false, "least_direct_gap_eV": 0.9, "density_g_per_cm3": 5.18, "volume_Å3_per_atom": 29.83, "magnetic_order_without_4f_moments": "antiferromagnetic", "kind_of_order_is_decided_in_this_method": true, "net_moment_without_4f_moments_μB_per_formula_unit": 0.0, "formation_energy_with_spin_orbit_eV_per_atom": -2.102, "band_gap_with_spin_orbit_eV": 0.78, "dimensions_of_bonding": 3, "is_polar": false, "nearest_neighbours_Å": {"Er–S": 2.72, "U–S": 2.72, "Cs–S": 3.47}, "neighbours": {"Cs": "6 S (4 at 3.47 and 2 at 3.48 Å)", "Er": "6 S (2 at 2.72 and 4 at 2.73 Å) [ErS₆ octahedron, angles 86 to 94°]", "U": "6 S at 2.72 Å [US₆ octahedron, angles 86 to 94°]", "S1": "3 Er at 2.72 Å and 3 Cs at 3.48 Å", "S2": "1 U at 2.72 Å, 2 Er at 2.73 Å and 2 Cs at 3.47 Å"}, "shortest_distances_of_other_pairs_Å": {"Cs–Cs": 3.99, "Er–Er": 3.99, "Er–U": 3.99}, "lowest_mixture_of_other_formulas": [{"formula": "CsErS2", "space_group": "P6_3/mmc", "share_of_atoms": 0.4, "formation_energy_eV_per_atom": -2.173, "structure_is_by_analogy": true}, {"formula": "Cs2U2S5", "space_group": "Cmce", "share_of_atoms": 0.3, "formation_energy_eV_per_atom": -1.762, "structure_is_from": "Alexandria"}, {"formula": "CsEr3S5", "space_group": "Pnma", "share_of_atoms": 0.3, "formation_energy_eV_per_atom": -2.334, "structure_is_by_analogy": true}], "energy_above_that_mixture_meV_per_atom": 0}, "structure": {"cell": {"a": 7.972, "c": 24.387}, "sites": [["Cs", "9d", 0.5, 0, 0.5], ["Er", "9e", 0.5, 0, 0], ["U", "3a", 0, 0, 0], ["S", "6c", 0, 0, 0.2739], ["S", "18h", 0.1664, 0.8336, 0.0599]], "relaxed_in": "r²SCAN+rVV10", "before_relaxation": {"source": "a calculated one from the Alexandria database", "space_group": "R-3m", "cell": {"a": 8.061, "c": 24.594}, "sites": [["Cs", "9d", 0.5, 0, 0.5], ["Er", "9e", 0.5, 0, 0], ["U", "3a", 0, 0, 0], ["S", "6c", 0, 0, 0.274], ["S", "18h", 0.1652, 0.8348, 0.0588]]}}, "notes_on_the_results": {"notes": ["The earlier builds can't add it with PAW files that hold 4f electrons in the core. The runs started from the ground state's moments, but not from its filling of the f orbitals, and may have ended in another. The two runs' gaps are 0.85 eV with the coupling and 0.88 eV without it, and the gap that is given adds that change to the ground state's own. The run with the coupling was started afresh, and also from the state without it. They ended up to 4.1 meV per atom apart, and the lowest is given, though there may be lower states. That one has probably filled other f orbitals than the run without the coupling, so its changes include that. The spins' common axis was held where it started, and another may be lower in energy.", "Through its 6 S, Er shares edges with 4 Er and 2 U. Through its 6 S, U shares edges with 6 Er. That count leaves out Cs.", "The formation energy is relative to bcc Cs, hcp Er (with weak ferromagnetic 5d moments in r²SCAN+rVV10; another order or stacking of that metal may lie slightly lower), α-U and orthorhombic S₈.", "Formation energies here have false steps from one lanthanide to the next. The energy above the hull mostly cancels these steps. These calculations overstate the lanthanides' contraction. In our r²SCAN tests against measured cells, insulators' volumes were typically 2% too large with Pr or Nd and 1 to 2% too small with Dy to Tm, against 0.5% too large with Y, La or Lu."]}, "run_times": {"relaxation_and_ground_state": ["The learned potential PET-OMat, first guess at the structure, which DFT may not use (15 atoms): 12 s on 4 vCPUs (AMD EPYC).", "Our DFT code, r²SCAN+rVV10 single point, 2 runs (15 atoms, spin-polarised): 49 s (50 k-points, light settings) and 85 s (25 k-points) on 4 vCPUs (Intel Xeon).", "Our DFT code, r²SCAN+rVV10 single point, 4 runs (spin-polarised): from 25 s (15 atoms, 100 k-points, light settings) to 59 s (15 atoms, 200 k-points) on 16 vCPUs (Intel Xeon), summing to 3.0 min.", "Our DFT code, r²SCAN+rVV10 relaxation, 3 runs (spin-polarised): from 2.2 min (15 atoms, 108 k-points, 5 steps) to 6.2 min (15 atoms, 48 k-points, 8 steps) on 16 vCPUs (Intel Xeon), summing to 12 min.", "Our DFT code, r²SCAN+rVV10 single point (15 atoms, 100 k-points, light settings): 20 s on 4 vCPUs (Intel Xeon).", "Our DFT code, r²SCAN+rVV10 single point, 6 runs (spin-polarised): from 16 s (15 atoms, 50 k-points, light settings) to 95 s (30 atoms, 64 k-points, light settings) on 16 vCPUs (Intel Xeon), summing to 5.2 min.", "Our DFT code, r²SCAN+rVV10 single point with band energies, 2 runs (30 atoms, 48 k-points, spin-polarised): 2.0 min (bands at 41 k-points) and 3.1 min (bands at 85 k-points) on 16 vCPUs (Intel Xeon).", "Our DFT code, r²SCAN+rVV10 single point with band energies (30 atoms, 18 k-points, bands at 12 k-points, spin-polarised): 40 s on 16 vCPUs (Intel Xeon).", "Our DFT code, r²SCAN+rVV10+SOC single point with band energies, 2 runs (30 atoms, 18 k-points, bands at 12 k-points, with a search for the band edges over many further k-points): 3.8 min (after an SCF without the coupling) and 4.1 min on 16 vCPUs (Intel Xeon).", "Together these used 9.2 vCPU-hours."]}}